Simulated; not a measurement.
{"formula": "Y6GeTe2S3", "space_group": "C2/m", "property": "electric field gradients and quadrupole couplings", "method": {"name": "r²SCAN", "program": "dft", "known_error": "In our tests on 74 crystals, 83 quadrupole couplings of various elements lay typically 10% from the measured ones, and within 25% four times in five, though small ones can be far off."}, "notes": ["The gradients are for atoms at rest. Vzz is the tensor's principal value of largest size. A coupling is the size of eQVzz/h, for the isotope's tabulated quadrupole moment Q (Stone, IAEA, INDC(NDS)-0833, 2021). A site's number counts its element's sites in the structure's order.", "Spin–orbit coupling is left out, which can move the gradients at and beside Te. In our tests it moved some heavy elements' by next to nothing, and Bi's in Bi₂Se₃ by over half."], "caution": "Some of these results are doubtful; see the notes after them.", "values": {"sites": {"Y1": {"Vzz_1e21_V_per_m2": -2.81, "asymmetry": 0.26}, "Y2": {"Vzz_1e21_V_per_m2": -2.92, "asymmetry": 0.13}, "Ge": {"Vzz_1e21_V_per_m2": -1.0, "asymmetry": 0.57, "isotope": "73Ge", "quadrupole_coupling_size_MHz": 4.73, "highest_NQR_line_MHz": 0.768}, "Te": {"Vzz_1e21_V_per_m2": 4.35, "asymmetry": 0.0}, "S1": {"Vzz_1e21_V_per_m2": 2.77, "asymmetry": 0.48, "Vzz_axis": "towards a neighbouring Y", "isotope": "33S", "quadrupole_coupling_size_MHz": 4.65, "highest_NQR_line_MHz": 2.41}, "S2": {"Vzz_1e21_V_per_m2": -1.88, "asymmetry": 0.49, "Vzz_axis": "at 31° to its shortest bond (to Y)", "isotope": "33S", "quadrupole_coupling_size_MHz": 3.16, "highest_NQR_line_MHz": 1.64}}}, "structure": {"cell": {"a": 7.137, "b": 12.337, "c": 7.11, "beta": 109.56}, "sites": [["Y", "4i", 0.2155, 0, 0.7248], ["Y", "8j", 0.2449, 0.1542, 0.2737], ["Ge", "2a", 0, 0, 0], ["Te", "4g", 0, 0.3344, 0], ["S", "2d", 0, 0.5, 0.5], ["S", "4h", 0, 0.1746, 0.5]], "relaxed_in": "r²SCAN", "starting_structure": "a calculated one from the Alexandria database"}, "ground_state": {"method": "r²SCAN", "program": "dft", "energy_above_hull_meV_per_atom": 48, "magnetic_order": "none"}, "notes_on_the_results": {"notes": ["By Löwdin's projections, S1's p orbital along the axis of Vzz holds 1.56 electrons, and the two across it 1.59 each on average; S2's p orbital along the axis of Vzz holds 1.60 electrons, and the two across it 1.57 each on average. These counts move charge from anions to cations, so they compare only between sites with like neighbours, and to about 0.03 electron. In our tests an imbalance of under 0.2 electron followed the gradient poorly.", "At Y1, Y2, Ge and Te, a coarser mesh of k-points may change the gradient by up to a quarter, or by 0.04 × 10²¹ V/m² where it is small."]}, "run_times": {"this_property": ["r²SCAN single point with electric field gradients, 2 runs (12 atoms): 14 s (288 k-points) and 23 s (9×9×9 k-mesh) on 16 vCPUs (AMD EPYC).", "r²SCAN single point (12 atoms, 288 k-points): 20 s on 16 vCPUs (AMD EPYC).", "Together these used 15 vCPU-minutes."]}}